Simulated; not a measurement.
{"material": "Ta₃B₄ on InAs(001)", "family": "metallic compounds on III–V and II–VI semiconductors", "design": {"semiconductor": "InAs", "face": "(001)", "contact": "Ta3B4"}, "name": "Ta₃B₄ on InAs(001)", "semiconductor": "InAs", "semiconductor_face": "(001)", "contact": "Ta3B4", "contact_structure": "relaxed from COD 1511517", "contact_space_group": "Immm", "spin": "none, so any magnetic order is left out", "terminating_element": null, "segregated_element": null, "method": "Periodic cells of alternating semiconductor and contact, each with two interfaces and its own orientation of the contact, which takes the strain. The learned potential PET-MAD chose each cell's endings and arrangement. Our DFT code then relaxed all but the semiconductor's middle in r²SCAN (PAW, 480 eV). A barrier joins r²SCAN's Fermi level to the bulk's HSE06 band edges through the electrostatic potential in that middle, with spin–orbit coupling in the valence edge. It and the interface energy are means of the cell's two interfaces. The interface energy is against the bulk semiconductor and the strained contact, whose strain energy is the learned potential's, at the chemical potentials given, which are in the middle of any range that is left free, and against the pure element for any added atoms. That with no reservoir has each cell at the potentials that favour it least, of those that the two crystals allow. A relaxation has settled once its forces are under 0.12 eV/Å and the next step promises under 0.03 eV, or once they are under 0.35 eV/Å and two steps have gained under 0.03 eV.", "check_against_measurements": {"summary": "This method failed its comparison with measurements on such contacts. Against 47 published barriers of cleanly laid contacts on III–V crystals, nearly all pure metals and two on an antimony-covered face, it was 0.30 eV off (root mean square), and 0.19 eV too low on average. The difference between two contacts on one crystal was 0.22 eV off, which is worse than the 0.17 eV of predicting none, though the difference between two semiconductors under one metal did beat that. These compounds, the ordered alloys and interface energies are unchecked. So these values are this method's, and aren't known to be a real contact's.", "properties": {}}, "notes": ["arsenic's chemical potential is against its layers as r²SCAN relaxed them, which lie much further apart than in grey arsenic", "every interface is clean and at 0 K; the search lets the outer 3 to 4 Å of each crystal mix, which for a reactive metal can take up most or all of the contact, as that may be only 11 Å thick", "the search is short and can miss the lowest arrangement, and the barriers have no image lowering or band bending", "the k-mesh is shifted to leave out the zone's centre, so states at a band's very edge aren't sampled; a negative barrier means that the Fermi level lies in the band, and its size is rough", "VASP supplied the band edges' small steps from the k-mesh to the true extrema, and the spin–orbit shift"], "caution": "Some of these results are doubtful; see the notes after them.", "electron_barrier_eV": -0.36, "hole_barrier_eV": 0.61, "hse06_band_gap_eV": 0.25, "interface_energy_J_per_m2": 1.55, "interface_energy_with_no_reservoir_J_per_m2": 2.69, "values_are": "means over the cells", "cells_without_a_result": 0, "barrier_standard_error_eV": 0.1, "barrier_standard_error_is": "from the 0.14 eV by which such a contact's cells usually scatter", "chemical_potentials_against_the_elements_eV": {"In": -0.39, "As": -0.39, "Ta": -0.96, "B": -0.72}, "cells": [{"contact_face": "(011)", "contact_strains_percent": [0.5, -1.2], "area_angstrom2": 111.9, "formula": "As51B80In42Ta75", "electron_barrier_eV": -0.39, "hole_barrier_eV": 0.64, "interface_energy_J_per_m2": 1.45, "rough_electron_barriers_at_the_semiconductors_upper_and_lower_faces_from_the_field_in_its_middle_eV": [-0.29, -0.49], "k_mesh": [4, 2, 1], "largest_force_eV_per_angstrom": 0.1, "relaxation_settled": true, "thickest_mixed_layer_angstrom": 0.0, "contact_atoms": 155, "contact_atoms_over_3.6_angstrom_from_the_semiconductors": 112, "structure_from_the_learned_potential": {"lattice_angstrom": [[8.638, 0.0, 0.0], [0.0, 12.957, 0.0], [3.663, -3.861, 38.301]], "species": ["Ta", "Ta", "Ta", "Ta", "Ta", "B", "B", "B", "B", "B", "B", "B", "B", "B", "B", "B", "B", "B", "B", "B", "B", "B", "B", "B", "B", "Ta", "Ta", "Ta", "Ta", "Ta", "Ta", "Ta", "Ta", "Ta", "Ta", "Ta", "Ta", "Ta", "Ta", "Ta", "As", "As", "As", "As", "As", "As", "As", "As", "In", "In", "In", "In", "In", "In", "As", "As", "As", "As", "As", "As", "In", "In", "In", "In", "In", "In", "As", "As", "As", "As", "As", "As", "In", "In", "In", "In", "In", "In", "As", "As", "As", "As", "As", "As", "In", "In", "In", "In", "In", "In", "As", "As", "As", "As", "As", "As", "In", "In", "In", "In", "In", "In", "As", "As", "As", "As", "As", "As", "In", "In", "In", "In", "In", "In", "As", "As", "As", "As", "As", "As", "In", "In", "In", "In", "In", "As", "As", "As", "In", "As", "As", "As", "As", "Ta", "Ta", "Ta", "Ta", "Ta", "Ta", "Ta", "Ta", "Ta", "Ta", "Ta", "Ta", "Ta", "Ta", "Ta", "B", "B", "B", "B", "B", "B", "B", "B", "B", "B", "B", "B", "B", "B", "B", "B", "B", "B", "B", "B", "Ta", "Ta", "Ta", "Ta", "Ta", "Ta", "Ta", "Ta", "Ta", "Ta", "Ta", "Ta", "Ta", "Ta", "Ta", "B", "B", "B", "B", "B", "B", "B", "B", "B", "B", "B", "B", "B", "B", "B", "B", "B", "B", "B", "B", "Ta", "Ta", "Ta", "Ta", "Ta", "Ta", "Ta", "Ta", "Ta", "Ta", "Ta", "Ta", "Ta", "Ta", "Ta", "B", "B", "B", "B", "B", "B", "B", "B", "B", "B", "B", "B", "B", "B", "B", "B", "B", "B", "B", "B", "Ta", "Ta", "Ta", "Ta", "Ta", "Ta", "Ta", "Ta", "Ta", "Ta"], "cartesian_positions_angstrom": [[3.809, 5.451, -14.661], [2.069, 2.858, -14.644], [7.245, 10.628, -14.639], [0.343, 0.265, -14.632], [5.527, 8.041, -14.638], [1.712, 6.788, -14.091], [-0.003, 4.188, -14.078], [3.452, 9.37, -14.076], [6.899, 1.599, -14.06], [5.166, 11.962, -14.05], [0.055, 6.003, -13.843], [6.966, 3.397, -13.836], [1.781, 8.577, -13.843], [3.511, 11.187, -13.826], [5.231, 0.811, -13.816], [5.501, 4.364, -13.422], [3.758, 1.764, -13.413], [0.302, 9.53, -13.417], [7.217, 6.95, -13.406], [2.033, 12.135, -13.395], [3.839, 3.58, -13.23], [7.276, 8.741, -13.194], [0.355, 11.341, -13.184], [2.088, 0.999, -13.159], [5.555, 6.182, -13.162], [1.773, 4.922, -12.709], [3.504, 7.466, -12.704], [6.941, 12.668, -12.657], [0.041, 2.313, -12.644], [5.197, 10.081, -12.631], [2.216, 10.146, -12.172], [7.41, 4.973, -12.157], [5.654, 2.395, -12.15], [0.493, 7.561, -12.141], [3.922, 12.761, -12.099], [2.773, 2.512, -11.462], [7.875, 10.172, -11.475], [4.426, 4.996, -11.478], [0.954, 12.779, -11.438], [6.249, 7.625, -11.377], [0.653, 3.859, -10.601], [3.944, 8.899, -10.6], [7.416, 1.262, -10.56], [2.3, 6.45, -10.556], [5.82, 11.61, -10.527], [1.169, 10.591, -9.838], [6.321, 5.516, -9.79], [2.69, 0.704, -9.718], [7.899, 8.702, -8.742], [4.117, 3.901, -8.785], [0.19, 0.035, -8.404], [4.548, 12.642, -8.223], [8.342, 4.503, -8.173], [4.938, 8.287, -8.188], [4.419, 2.026, -6.915], [4.276, 6.107, -6.912], [4.327, 10.505, -6.833], [-0.001, 2.221, -6.89], [0.01, 6.749, -6.944], [-0.085, 10.786, -6.9], [6.478, 10.797, -5.344], [6.478, 2.16, -5.344], [6.478, 6.478, -5.344], [2.16, 10.797, -5.344], [2.16, 2.16, -5.344], [2.16, 6.478, -5.344], [6.478, 0.0, -3.818], [6.478, 4.319, -3.818], [6.478, 8.638, -3.818], [2.16, 0.0, -3.818], [2.16, 4.319, -3.818], [2.16, 8.638, -3.818], [0.0, 8.638, -2.29], [0.0, 0.0, -2.29], [0.0, 4.319, -2.29], [4.319, 8.638, -2.29], [4.319, 0.0, -2.29], [4.319, 4.319, -2.29], [0.0, 10.797, -0.764], [0.0, 2.16, -0.764], [0.0, 6.478, -0.764], [4.319, 10.797, -0.764], [4.319, 2.16, -0.764], [4.319, 6.478, -0.764], [2.16, 6.478, 0.764], [2.16, 10.797, 0.764], [2.16, 2.16, 0.764], [6.478, 6.478, 0.764], [6.478, 10.797, 0.764], [6.478, 2.16, 0.764], [2.16, 8.638, 2.29], [2.16, 0.0, 2.29], [2.16, 4.319, 2.29], [6.478, 8.638, 2.29], [6.478, 0.0, 2.29], [6.478, 4.319, 2.29], [4.319, 4.319, 3.818], [4.319, 8.638, 3.818], [4.319, 0.0, 3.818], [0.0, 4.319, 3.818], [0.0, 8.638, 3.818], [0.0, 0.0, 3.818], [4.319, 6.478, 5.344], [4.319, 10.797, 5.344], [4.319, 2.16, 5.344], [0.0, 6.478, 5.344], [0.0, 10.797, 5.344], [0.0, 2.16, 5.344], [6.478, 2.131, 6.887], [6.471, 6.419, 6.836], [6.504, 10.648, 6.822], [2.145, 2.213, 6.866], [2.144, 6.632, 6.9], [2.146, 10.924, 6.856], [7.139, 8.518, 8.243], [2.026, 4.438, 8.37], [1.942, 13.018, 8.436], [6.13, 4.271, 8.43], [6.555, 12.823, 8.414], [2.244, 8.85, 8.557], [4.787, 8.739, 9.167], [4.248, 12.894, 9.636], [8.402, 4.212, 9.75], [3.896, 4.298, 10.216], [8.454, 12.429, 10.271], [1.027, 2.106, 11.169], [6.173, 10.023, 11.202], [4.291, 7.094, 11.221], [1.556, 8.965, 11.27], [8.506, 6.477, 11.869], [3.236, 11.655, 11.932], [4.994, 1.283, 11.966], [6.74, 3.934, 12.046], [6.315, 7.879, 12.823], [8.008, 10.559, 12.844], [2.882, 2.734, 12.851], [1.084, 0.091, 12.868], [4.584, 5.222, 12.9], [1.635, 5.344, 13.545], [5.054, 10.522, 13.546], [6.799, 0.164, 13.557], [8.544, 2.752, 13.563], [3.382, 7.902, 13.572], [0.398, 8.052, 13.995], [2.075, 10.546, 14.019], [3.782, 0.225, 14.059], [7.282, 5.451, 14.083], [5.549, 2.81, 14.096], [6.933, 9.339, 14.559], [1.758, 1.554, 14.578], [5.213, 6.738, 14.585], [0.004, 11.937, 14.611], [3.464, 4.147, 14.623], [5.269, 8.549, 14.801], [1.812, 3.367, 14.818], [6.979, 11.145, 14.816], [0.079, 0.779, 14.825], [3.538, 5.953, 14.831], [5.506, 12.093, 15.235], [2.064, 6.911, 15.238], [0.347, 4.331, 15.24], [3.786, 9.496, 15.243], [7.248, 1.725, 15.25], [0.412, 6.154, 15.453], [3.822, 11.303, 15.463], [2.128, 8.716, 15.471], [5.574, 0.935, 15.477], [7.31, 3.548, 15.482], [6.965, 7.471, 16.031], [0.045, 10.048, 16.035], [1.769, 12.632, 16.039], [3.501, 2.272, 16.048], [5.236, 4.869, 16.053], [0.523, 2.346, 16.615], [2.248, 4.94, 16.625], [3.98, 7.526, 16.62], [5.698, 10.12, 16.609], [7.424, 12.708, 16.624], [6.18, 2.413, 17.24], [7.915, 5.015, 17.236], [0.998, 7.601, 17.236], [2.72, 10.185, 17.238], [4.446, 12.774, 17.235], [4.091, 3.751, 17.822], [5.823, 6.346, 17.816], [7.545, 8.935, 17.814], [0.633, 11.52, 17.817], [2.361, 1.155, 17.816], [4.163, 5.556, 18.043], [5.89, 8.148, 18.036], [7.615, 10.735, 18.036], [0.704, 0.369, 18.037], [2.433, 2.963, 18.04], [2.703, 6.5, 18.448], [4.43, 9.088, 18.446], [6.155, 11.677, 18.446], [7.886, 1.313, 18.446], [0.976, 3.908, 18.448], [7.957, 3.124, 18.67], [1.047, 5.716, 18.674], [2.774, 8.303, 18.674], [4.499, 10.892, 18.671], [6.226, 0.527, 18.672], [5.87, 4.458, 19.256], [7.597, 7.051, 19.257], [0.684, 9.637, 19.257], [2.411, 12.226, 19.256], [4.14, 1.862, 19.254], [1.162, 1.931, 19.847], [2.889, 4.524, 19.851], [4.617, 7.116, 19.852], [6.343, 9.704, 19.851], [8.07, 12.294, 19.848], [6.823, 2.001, 20.441], [8.55, 4.595, 20.445], [1.638, 7.186, 20.446], [3.365, 9.774, 20.447], [5.092, 12.364, 20.443], [4.73, 3.338, 21.024], [6.458, 5.932, 21.028], [8.184, 8.521, 21.034], [1.275, 11.108, 21.03], [3.001, 0.744, 21.027], [4.802, 5.143, 21.254], [6.529, 7.733, 21.26], [8.256, 10.321, 21.258], [1.348, 12.912, 21.254], [3.074, 2.549, 21.251], [3.343, 6.084, 21.666], [5.071, 8.674, 21.669], [6.799, 11.264, 21.664], [8.53, 0.897, 21.656], [1.617, 3.492, 21.662], [8.602, 2.708, 21.878], [1.685, 5.299, 21.883], [3.412, 7.89, 21.89], [5.14, 10.479, 21.888], [6.87, 0.113, 21.876], [6.511, 4.045, 22.454], [8.237, 6.637, 22.469], [1.323, 9.224, 22.474], [3.054, 11.813, 22.465], [4.782, 1.451, 22.453], [1.806, 1.518, 23.088], [3.529, 4.108, 23.078], [5.258, 6.699, 23.089], [6.984, 9.292, 23.098], [0.079, 11.878, 23.079]]}, "structure_relaxed_in_r2scan": {"lattice_angstrom": [[8.638, 0.0, 0.0], [0.0, 12.957, 0.0], [3.671, -3.864, 38.316]], "species": ["Ta", "Ta", "Ta", "Ta", "Ta", "B", "B", "B", "B", "B", "B", "B", "B", "B", "B", "B", "B", "B", "B", "B", "B", "B", "B", "B", "B", "Ta", "Ta", "Ta", "Ta", "Ta", "Ta", "Ta", "Ta", "Ta", "Ta", "Ta", "Ta", "Ta", "Ta", "Ta", "As", "As", "As", "As", "As", "As", "As", "As", "In", "In", "In", "In", "In", "In", "As", "As", "As", "As", "As", "As", "In", "In", "In", "In", "In", "In", "As", "As", "As", "As", "As", "As", "In", "In", "In", "In", "In", "In", "As", "As", "As", "As", "As", "As", "In", "In", "In", "In", "In", "In", "As", "As", "As", "As", "As", "As", "In", "In", "In", "In", "In", "In", "As", "As", "As", "As", "As", "As", "In", "In", "In", "In", "In", "In", "As", "As", "As", "As", "As", "As", "In", "In", "In", "In", "In", "As", "As", "As", "In", "As", "As", "As", "As", "Ta", "Ta", "Ta", "Ta", "Ta", "Ta", "Ta", "Ta", "Ta", "Ta", "Ta", "Ta", "Ta", "Ta", "Ta", "B", "B", "B", "B", "B", "B", "B", "B", "B", "B", "B", "B", "B", "B", "B", "B", "B", "B", "B", "B", "Ta", "Ta", "Ta", "Ta", "Ta", "Ta", "Ta", "Ta", "Ta", "Ta", "Ta", "Ta", "Ta", "Ta", "Ta", "B", "B", "B", "B", "B", "B", "B", "B", "B", "B", "B", "B", "B", "B", "B", "B", "B", "B", "B", "B", "Ta", "Ta", "Ta", "Ta", "Ta", "Ta", "Ta", "Ta", "Ta", "Ta", "Ta", "Ta", "Ta", "Ta", "Ta", "B", "B", "B", "B", "B", "B", "B", "B", "B", "B", "B", "B", "B", "B", "B", "B", "B", "B", "B", "B", "Ta", "Ta", "Ta", "Ta", "Ta", "Ta", "Ta", "Ta", "Ta", "Ta"], "cartesian_positions_angstrom": [[3.792, 5.455, -14.654], [2.061, 2.855, -14.647], [7.236, 10.628, -14.643], [0.333, 0.269, -14.634], [5.516, 8.046, -14.638], [1.703, 6.793, -14.095], [-0.015, 4.193, -14.089], [3.456, 9.377, -14.084], [6.889, 1.609, -14.076], [5.158, 11.973, -14.064], [0.044, 6.006, -13.848], [6.96, 3.404, -13.842], [1.783, 8.583, -13.85], [3.507, 11.191, -13.827], [5.229, 0.819, -13.824], [5.492, 4.366, -13.419], [3.757, 1.768, -13.409], [0.302, 9.532, -13.425], [7.214, 6.95, -13.404], [2.033, 12.138, -13.385], [3.837, 3.583, -13.225], [7.264, 8.754, -13.194], [0.352, 11.344, -13.183], [2.076, 0.999, -13.157], [5.548, 6.186, -13.176], [1.757, 4.908, -12.711], [3.493, 7.475, -12.676], [6.942, 12.671, -12.667], [0.033, 2.305, -12.648], [5.21, 10.093, -12.637], [2.204, 10.148, -12.187], [7.392, 4.978, -12.16], [5.662, 2.396, -12.167], [0.49, 7.564, -12.153], [3.925, 12.774, -12.094], [2.754, 2.519, -11.462], [7.893, 10.163, -11.467], [4.419, 5.014, -11.469], [0.95, 12.778, -11.414], [6.233, 7.625, -11.376], [0.638, 3.833, -10.601], [3.983, 8.973, -10.613], [7.407, 1.251, -10.57], [2.256, 6.431, -10.58], [5.832, 11.605, -10.529], [1.212, 10.579, -9.829], [6.333, 5.529, -9.78], [2.726, 0.715, -9.72], [7.886, 8.753, -8.763], [4.092, 3.912, -8.803], [0.232, -0.022, -8.418], [4.605, 12.674, -8.228], [8.355, 4.508, -8.18], [4.982, 8.261, -8.23], [4.41, 2.049, -6.907], [4.275, 6.104, -6.897], [4.331, 10.508, -6.839], [-0.003, 2.19, -6.897], [0.005, 6.768, -6.93], [-0.068, 10.756, -6.876], [6.478, 10.797, -5.344], [6.478, 2.16, -5.344], [6.478, 6.478, -5.344], [2.16, 10.797, -5.344], [2.16, 2.16, -5.344], [2.16, 6.478, -5.344], [6.478, 0.0, -3.818], [6.478, 4.319, -3.818], [6.478, 8.638, -3.818], [2.16, 0.0, -3.818], [2.16, 4.319, -3.818], [2.16, 8.638, -3.818], [0.0, 8.638, -2.29], [0.0, 0.0, -2.29], [0.0, 4.319, -2.29], [4.319, 8.638, -2.29], [4.319, 0.0, -2.29], [4.319, 4.319, -2.29], [0.0, 10.797, -0.764], [0.0, 2.16, -0.764], [0.0, 6.478, -0.764], [4.319, 10.797, -0.764], [4.319, 2.16, -0.764], [4.319, 6.478, -0.764], [2.16, 6.478, 0.764], [2.16, 10.797, 0.764], [2.16, 2.16, 0.764], [6.478, 6.478, 0.764], [6.478, 10.797, 0.764], [6.478, 2.16, 0.764], [2.16, 8.638, 2.29], [2.16, 0.0, 2.29], [2.16, 4.319, 2.29], [6.478, 8.638, 2.29], [6.478, 0.0, 2.29], [6.478, 4.319, 2.29], [4.319, 4.319, 3.818], [4.319, 8.638, 3.818], [4.319, 0.0, 3.818], [0.0, 4.319, 3.818], [0.0, 8.638, 3.818], [0.0, 0.0, 3.818], [4.319, 6.478, 5.344], [4.319, 10.797, 5.344], [4.319, 2.16, 5.344], [0.0, 6.478, 5.344], [0.0, 10.797, 5.344], [0.0, 2.16, 5.344], [6.48, 2.137, 6.909], [6.475, 6.432, 6.851], [6.506, 10.639, 6.839], [2.144, 2.198, 6.885], [2.154, 6.644, 6.91], [2.151, 10.884, 6.874], [7.15, 8.518, 8.253], [2.058, 4.441, 8.357], [1.912, 12.995, 8.428], [6.149, 4.278, 8.442], [6.554, 12.833, 8.411], [2.214, 8.825, 8.587], [4.781, 8.711, 9.18], [4.23, 12.838, 9.648], [8.449, 4.219, 9.77], [3.899, 4.278, 10.248], [8.428, 12.39, 10.308], [1.0, 2.079, 11.148], [6.13, 10.059, 11.182], [4.299, 7.085, 11.207], [1.548, 8.971, 11.332], [8.498, 6.471, 11.89], [3.242, 11.648, 11.959], [5.035, 1.284, 11.991], [6.738, 3.929, 12.04], [6.292, 7.902, 12.831], [7.993, 10.556, 12.822], [2.874, 2.732, 12.837], [1.081, 0.101, 12.86], [4.588, 5.221, 12.896], [1.635, 5.341, 13.56], [5.057, 10.519, 13.559], [6.809, 0.167, 13.579], [8.547, 2.743, 13.562], [3.384, 7.894, 13.57], [0.376, 8.048, 13.998], [2.057, 10.556, 14.044], [3.79, 0.222, 14.055], [7.272, 5.449, 14.078], [5.542, 2.815, 14.103], [6.931, 9.342, 14.566], [1.759, 1.551, 14.585], [5.214, 6.741, 14.59], [0.011, 11.933, 14.612], [3.468, 4.142, 14.623], [5.265, 8.55, 14.809], [1.814, 3.362, 14.814], [6.979, 11.142, 14.817], [0.082, 0.778, 14.826], [3.543, 5.956, 14.83], [5.506, 12.094, 15.241], [2.059, 6.911, 15.238], [0.346, 4.333, 15.237], [3.782, 9.493, 15.249], [7.251, 1.726, 15.255], [0.414, 6.143, 15.464], [3.824, 11.295, 15.476], [2.129, 8.71, 15.468], [5.58, 0.93, 15.487], [7.317, 3.542, 15.487], [6.969, 7.469, 16.035], [0.048, 10.05, 16.038], [1.777, 12.635, 16.044], [3.506, 2.273, 16.052], [5.239, 4.87, 16.061], [0.527, 2.338, 16.632], [2.253, 4.936, 16.646], [3.984, 7.52, 16.64], [5.705, 10.118, 16.637], [7.429, 12.708, 16.646], [6.176, 2.412, 17.244], [7.91, 5.008, 17.24], [0.996, 7.596, 17.236], [2.716, 10.178, 17.238], [4.438, 12.77, 17.236], [4.094, 3.747, 17.83], [5.833, 6.345, 17.822], [7.552, 8.933, 17.821], [0.637, 11.517, 17.823], [2.366, 1.152, 17.823], [4.166, 5.553, 18.049], [5.893, 8.146, 18.046], [7.618, 10.734, 18.045], [0.706, 0.369, 18.041], [2.435, 2.961, 18.05], [2.703, 6.5, 18.456], [4.427, 9.089, 18.458], [6.154, 11.679, 18.453], [7.883, 1.314, 18.458], [0.975, 3.907, 18.458], [7.951, 3.119, 18.683], [1.039, 5.714, 18.684], [2.766, 8.301, 18.685], [4.49, 10.891, 18.682], [6.216, 0.527, 18.681], [5.879, 4.461, 19.264], [7.607, 7.052, 19.26], [0.692, 9.641, 19.263], [2.419, 12.227, 19.263], [4.149, 1.865, 19.262], [1.162, 1.93, 19.855], [2.893, 4.527, 19.861], [4.617, 7.117, 19.86], [6.344, 9.706, 19.86], [8.071, 12.299, 19.859], [6.812, 1.998, 20.453], [8.541, 4.596, 20.454], [1.631, 7.184, 20.459], [3.357, 9.772, 20.461], [5.084, 12.362, 20.454], [4.743, 3.338, 21.031], [6.472, 5.932, 21.034], [8.196, 8.52, 21.037], [1.287, 11.107, 21.033], [3.013, 0.746, 21.03], [4.808, 5.143, 21.262], [6.535, 7.736, 21.263], [8.259, 10.32, 21.264], [1.351, 12.915, 21.26], [3.078, 2.55, 21.257], [3.343, 6.089, 21.672], [5.074, 8.676, 21.676], [6.8, 11.266, 21.671], [8.531, 0.903, 21.664], [1.618, 3.494, 21.67], [8.597, 2.711, 21.891], [1.682, 5.303, 21.892], [3.412, 7.891, 21.898], [5.136, 10.481, 21.897], [6.869, 0.116, 21.886], [6.519, 4.049, 22.473], [8.242, 6.642, 22.485], [1.332, 9.226, 22.484], [3.062, 11.818, 22.474], [4.788, 1.454, 22.468], [1.8, 1.525, 23.086], [3.53, 4.114, 23.073], [5.254, 6.702, 23.088], [6.988, 9.301, 23.101], [0.076, 11.887, 23.07]]}}, {"contact_face": "(001)", "contact_strains_percent": [2.7, -2.1], "area_angstrom2": 93.3, "formula": "As43B72In35Ta63", "electron_barrier_eV": -0.33, "hole_barrier_eV": 0.58, "interface_energy_J_per_m2": 1.64, "k_mesh": [4, 4, 1], "largest_force_eV_per_angstrom": 0.071, "relaxation_settled": true, "thickest_mixed_layer_angstrom": 0.0, "contact_atoms": 135, "contact_atoms_over_3.6_angstrom_from_the_semiconductors": 103, "structure_from_the_learned_potential": {"lattice_angstrom": [[4.319, 8.638, 0.0], [-8.638, 4.319, 0.0], [3.304, -1.497, 39.756]], "species": ["Ta", "Ta", "Ta", "Ta", "Ta", "Ta", "Ta", "Ta", "Ta", "B", "B", "B", "B", "B", "B", "B", "B", "B", "B", "B", "B", "B", "B", "B", "B", "B", "B", "Ta", "Ta", "Ta", "Ta", "Ta", "Ta", "Ta", "Ta", "Ta", "As", "As", "As", "As", "As", "As", "In", "In", "In", "In", "In", "As", "As", "As", "As", "As", "In", "In", "In", "In", "In", "As", "As", "As", "As", "As", "In", "In", "In", "In", "In", "As", "As", "As", "As", "As", "In", "In", "In", "In", "In", "As", "As", "As", "As", "As", "In", "In", "In", "In", "In", "As", "As", "As", "As", "As", "In", "In", "In", "In", "In", "As", "As", "As", "As", "As", "In", "In", "In", "In", "In", "As", "As", "As", "As", "As", "As", "As", "Ta", "Ta", "Ta", "Ta", "Ta", "Ta", "Ta", "Ta", "Ta", "B", "B", "B", "B", "B", "B", "B", "B", "B", "B", "B", "B", "B", "B", "B", "B", "B", "B", "Ta", "Ta", "Ta", "Ta", "Ta", "Ta", "Ta", "Ta", "Ta", "Ta", "Ta", "Ta", "Ta", "Ta", "Ta", "Ta", "Ta", "Ta", "B", "B", "B", "B", "B", "B", "B", "B", "B", "B", "B", "B", "B", "B", "B", "B", "B", "B", "Ta", "Ta", "Ta", "Ta", "Ta", "Ta", "Ta", "Ta", "Ta", "B", "B", "B", "B", "B", "B", "B", "B", "B", "B", "B", "B", "B", "B", "B", "B", "B", "B", "Ta", "Ta", "Ta", "Ta", "Ta", "Ta", "Ta", "Ta", "Ta"], "cartesian_positions_angstrom": [[-0.191, 0.116, -14.703], [-3.066, 8.758, -14.674], [2.677, 5.88, -14.674], [-3.075, 1.561, -14.672], [-1.633, 4.43, -14.671], [-5.951, 2.996, -14.664], [1.252, 2.987, -14.664], [-4.513, 5.876, -14.656], [-0.198, 7.319, -14.652], [1.971, 8.043, -13.946], [-3.794, 10.915, -13.942], [-6.684, 5.149, -13.932], [-0.901, 2.267, -13.934], [-5.218, 8.04, -13.927], [0.514, 5.15, -13.919], [-3.776, 3.707, -13.906], [-2.353, 6.594, -13.902], [-0.922, 9.486, -13.892], [-1.612, 0.848, -13.027], [-4.499, 9.491, -13.02], [-0.2, 3.686, -13.008], [-3.11, 12.339, -12.988], [-3.063, 5.144, -12.985], [-1.649, 8.048, -12.977], [1.246, 6.595, -12.891], [-5.951, 6.592, -12.884], [-4.503, 2.277, -12.879], [1.969, 4.433, -12.189], [-5.255, 4.43, -12.173], [3.399, 7.347, -12.181], [0.551, 8.754, -12.16], [-3.78, 7.326, -12.137], [-0.932, 5.868, -12.128], [-2.301, 2.96, -12.122], [0.519, 1.494, -12.122], [-2.378, 10.249, -12.099], [-4.607, 9.496, -10.706], [-0.061, 3.727, -10.66], [-3.165, 5.105, -10.659], [-1.504, 8.11, -10.606], [2.568, 9.338, -10.516], [-6.778, 3.866, -10.151], [0.33, 8.629, -8.567], [-4.727, 4.314, -8.405], [4.143, 8.612, -8.367], [-5.111, 8.628, -8.152], [0.698, 4.307, -8.112], [0.013, 10.768, -6.982], [-4.317, 6.453, -6.922], [-4.322, 10.784, -6.869], [-0.004, 2.118, -6.861], [0.001, 6.536, -6.928], [2.16, 6.478, -5.344], [-2.16, 2.16, -5.344], [-2.16, 6.478, -5.344], [-2.16, 10.797, -5.344], [-6.478, 6.478, -5.344], [2.16, 8.638, -3.818], [-2.16, 4.319, -3.818], [-2.16, 8.638, -3.818], [-6.478, 4.319, -3.818], [2.16, 4.319, -3.818], [-4.319, 8.638, -2.29], [0.0, 0.0, -2.29], [0.0, 4.319, -2.29], [0.0, 8.638, -2.29], [-4.319, 4.319, -2.29], [-4.319, 10.797, -0.764], [0.0, 2.16, -0.764], [0.0, 6.478, -0.764], [-4.319, 2.16, -0.764], [-4.319, 6.478, -0.764], [-2.16, 6.478, 0.764], [-2.16, 10.797, 0.764], [-6.478, 6.478, 0.764], [2.16, 6.478, 0.764], [-2.16, 2.16, 0.764], [-2.16, 8.638, 2.29], [-6.478, 4.319, 2.29], [2.16, 4.319, 2.29], [2.16, 8.638, 2.29], [-2.16, 4.319, 2.29], [0.0, 4.319, 3.818], [0.0, 8.638, 3.818], [-4.319, 4.319, 3.818], [-4.319, 8.638, 3.818], [4.319, 8.638, 3.818], [0.0, 6.478, 5.344], [-4.319, 2.16, 5.344], [-4.319, 6.478, 5.344], [-4.319, 10.797, 5.344], [0.0, 2.16, 5.344], [-6.471, 6.445, 6.848], [2.154, 6.537, 6.855], [-2.172, 2.206, 6.898], [-2.192, 6.427, 6.861], [-2.123, 10.841, 6.843], [-2.113, 8.632, 8.331], [2.13, 4.302, 8.347], [2.148, 8.699, 8.485], [-2.274, 4.326, 8.514], [-6.377, 4.341, 8.446], [-4.26, 12.167, 9.618], [-4.313, 9.319, 9.547], [-0.013, 4.87, 9.758], [-4.371, 4.327, 10.246], [-0.017, 7.777, 9.717], [1.692, 6.612, 12.299], [3.248, 2.158, 12.214], [-1.223, 7.884, 12.303], [0.383, 10.882, 12.208], [0.052, 3.617, 12.178], [4.539, 5.062, 12.307], [5.83, 8.05, 12.254], [-0.482, 5.786, 13.767], [2.344, 4.361, 13.708], [0.947, 8.698, 13.769], [-1.903, 10.158, 13.676], [3.832, 7.248, 13.764], [-3.371, 7.254, 13.769], [0.967, 1.54, 13.74], [-1.921, 2.937, 13.788], [-4.804, 4.356, 13.71], [-2.65, 5.078, 14.496], [3.119, 9.428, 14.496], [4.548, 5.091, 14.59], [1.662, 6.529, 14.576], [-1.2, 7.975, 14.597], [0.242, 10.846, 14.612], [0.227, 3.651, 14.646], [3.103, 2.217, 14.571], [6.003, 7.996, 14.571], [0.951, 5.09, 15.53], [3.818, 3.657, 15.507], [-0.49, 9.418, 15.516], [-1.923, 6.531, 15.538], [5.282, 6.536, 15.499], [2.387, 7.977, 15.538], [-3.371, 3.652, 15.533], [2.396, 0.78, 15.497], [-0.483, 2.219, 15.551], [3.108, 5.813, 16.262], [-2.647, 8.701, 16.26], [0.231, 7.254, 16.272], [-1.216, 4.377, 16.287], [-4.091, 5.814, 16.257], [1.676, 2.935, 16.285], [1.677, 10.132, 16.281], [4.557, 8.698, 16.259], [-1.211, 11.573, 16.265], [0.952, 5.098, 18.105], [3.833, 3.658, 18.096], [-1.929, 6.538, 18.095], [-0.488, 2.217, 18.102], [2.392, 0.778, 18.095], [-3.368, 3.657, 18.097], [2.393, 7.976, 18.094], [5.27, 6.539, 18.092], [-0.488, 9.416, 18.099], [3.112, 5.817, 18.816], [-2.649, 8.696, 18.814], [0.232, 7.256, 18.82], [1.672, 2.937, 18.82], [-4.088, 5.817, 18.815], [-1.208, 4.377, 18.822], [4.55, 8.695, 18.815], [-1.208, 11.575, 18.814], [1.671, 10.135, 18.818], [2.392, 4.375, 19.793], [-3.368, 7.255, 19.79], [-0.49, 5.816, 19.794], [0.952, 1.495, 19.792], [-4.808, 4.376, 19.789], [-1.928, 2.936, 19.794], [3.83, 7.254, 19.79], [-1.93, 10.134, 19.788], [0.952, 8.693, 19.792], [3.112, 2.218, 20.678], [-2.647, 5.097, 20.68], [0.233, 3.657, 20.682], [5.989, 7.975, 20.676], [0.232, 10.854, 20.678], [3.112, 9.414, 20.68], [4.55, 5.096, 20.678], [-1.209, 7.974, 20.679], [1.673, 6.535, 20.681], [2.391, 4.377, 21.569], [-3.369, 7.256, 21.567], [-0.49, 5.816, 21.569], [0.949, 1.498, 21.566], [-4.806, 4.377, 21.563], [-1.928, 2.937, 21.568], [3.828, 7.256, 21.566], [-1.931, 10.135, 21.562], [0.953, 8.694, 21.566], [1.671, 2.938, 22.544], [-4.087, 5.818, 22.543], [-1.208, 4.378, 22.546], [4.549, 8.696, 22.543], [-1.21, 11.575, 22.534], [1.671, 10.136, 22.544], [3.109, 5.817, 22.545], [-2.65, 8.695, 22.541], [0.231, 7.255, 22.543], [3.83, 3.657, 23.265], [-1.929, 6.538, 23.265], [0.951, 5.098, 23.264], [2.391, 0.78, 23.25], [-3.366, 3.658, 23.258], [-0.489, 2.219, 23.265], [5.267, 6.537, 23.257], [-0.489, 9.416, 23.251], [2.391, 7.978, 23.265]]}, "structure_relaxed_in_r2scan": {"lattice_angstrom": [[4.319, 8.638, 0.0], [-8.638, 4.319, 0.0], [3.323, -1.487, 39.899]], "species": ["Ta", "Ta", "Ta", "Ta", "Ta", "Ta", "Ta", "Ta", "Ta", "B", "B", "B", "B", "B", "B", "B", "B", "B", "B", "B", "B", "B", "B", "B", "B", "B", "B", "Ta", "Ta", "Ta", "Ta", "Ta", "Ta", "Ta", "Ta", "Ta", "As", "As", "As", "As", "As", "As", "In", "In", "In", "In", "In", "As", "As", "As", "As", "As", "In", "In", "In", "In", "In", "As", "As", "As", "As", "As", "In", "In", "In", "In", "In", "As", "As", "As", "As", "As", "In", "In", "In", "In", "In", "As", "As", "As", "As", "As", "In", "In", "In", "In", "In", "As", "As", "As", "As", "As", "In", "In", "In", "In", "In", "As", "As", "As", "As", "As", "In", "In", "In", "In", "In", "As", "As", "As", "As", "As", "As", "As", "Ta", "Ta", "Ta", "Ta", "Ta", "Ta", "Ta", "Ta", "Ta", "B", "B", "B", "B", "B", "B", "B", "B", "B", "B", "B", "B", "B", "B", "B", "B", "B", "B", "Ta", "Ta", "Ta", "Ta", "Ta", "Ta", "Ta", "Ta", "Ta", "Ta", "Ta", "Ta", "Ta", "Ta", "Ta", "Ta", "Ta", "Ta", "B", "B", "B", "B", "B", "B", "B", "B", "B", "B", "B", "B", "B", "B", "B", "B", "B", "B", "Ta", "Ta", "Ta", "Ta", "Ta", "Ta", "Ta", "Ta", "Ta", "B", "B", "B", "B", "B", "B", "B", "B", "B", "B", "B", "B", "B", "B", "B", "B", "B", "B", "Ta", "Ta", "Ta", "Ta", "Ta", "Ta", "Ta", "Ta", "Ta"], "cartesian_positions_angstrom": [[-0.198, 0.104, -14.798], [-3.083, 8.738, -14.804], [2.668, 5.862, -14.785], [-3.092, 1.55, -14.769], [-1.648, 4.422, -14.799], [-5.964, 2.982, -14.752], [1.24, 2.975, -14.772], [-4.526, 5.858, -14.765], [-0.215, 7.306, -14.754], [1.96, 8.026, -14.025], [-3.804, 10.894, -14.034], [-6.701, 5.138, -13.992], [-0.923, 2.263, -14.034], [-5.23, 8.016, -14.015], [0.5, 5.146, -13.998], [-3.784, 3.694, -13.994], [-2.374, 6.58, -14.022], [-0.943, 9.472, -13.982], [-1.618, 0.833, -13.106], [-4.5, 9.472, -13.136], [-0.227, 3.679, -13.118], [-3.133, 12.317, -13.038], [-3.066, 5.134, -13.109], [-1.681, 8.034, -13.084], [1.238, 6.586, -13.004], [-5.958, 6.582, -12.994], [-4.515, 2.268, -12.976], [1.961, 4.427, -12.272], [-5.252, 4.412, -12.238], [3.386, 7.304, -12.242], [0.535, 8.771, -12.237], [-3.772, 7.321, -12.216], [-0.982, 5.857, -12.189], [-2.298, 2.97, -12.164], [0.479, 1.51, -12.179], [-2.407, 10.177, -12.145], [-4.637, 9.454, -10.707], [-0.006, 3.763, -10.669], [-3.229, 5.092, -10.669], [-1.351, 8.116, -10.572], [2.576, 9.25, -10.559], [-6.655, 3.918, -10.128], [0.291, 8.67, -8.498], [-4.611, 4.368, -8.385], [4.205, 8.641, -8.419], [-5.12, 8.695, -8.172], [0.686, 4.297, -8.134], [0.019, 10.812, -6.918], [-4.324, 6.524, -6.883], [-4.323, 10.837, -6.854], [-0.0, 2.115, -6.839], [0.005, 6.522, -6.891], [2.16, 6.478, -5.344], [-2.16, 2.16, -5.344], [-2.16, 6.478, -5.344], [-2.16, 10.797, -5.344], [-6.478, 6.478, -5.344], [2.16, 8.638, -3.818], [-2.16, 4.319, -3.818], [-2.16, 8.638, -3.818], [-6.478, 4.319, -3.818], [2.16, 4.319, -3.818], [-4.319, 8.638, -2.29], [0.0, 0.0, -2.29], [0.0, 4.319, -2.29], [0.0, 8.638, -2.29], [-4.319, 4.319, -2.29], [-4.319, 10.797, -0.764], [0.0, 2.16, -0.764], [0.0, 6.478, -0.764], [-4.319, 2.16, -0.764], [-4.319, 6.478, -0.764], [-2.16, 6.478, 0.764], [-2.16, 10.797, 0.764], [-6.478, 6.478, 0.764], [2.16, 6.478, 0.764], [-2.16, 2.16, 0.764], [-2.16, 8.638, 2.29], [-6.478, 4.319, 2.29], [2.16, 4.319, 2.29], [2.16, 8.638, 2.29], [-2.16, 4.319, 2.29], [0.0, 4.319, 3.818], [0.0, 8.638, 3.818], [-4.319, 4.319, 3.818], [-4.319, 8.638, 3.818], [4.319, 8.638, 3.818], [0.0, 6.478, 5.344], [-4.319, 2.16, 5.344], [-4.319, 6.478, 5.344], [-4.319, 10.797, 5.344], [0.0, 2.16, 5.344], [-6.477, 6.456, 6.842], [2.158, 6.533, 6.876], [-2.17, 2.196, 6.917], [-2.198, 6.429, 6.87], [-2.126, 10.815, 6.833], [-2.137, 8.63, 8.324], [2.126, 4.295, 8.347], [2.149, 8.698, 8.513], [-2.277, 4.329, 8.511], [-6.415, 4.325, 8.371], [-4.251, 12.144, 9.639], [-4.327, 9.306, 9.585], [-0.014, 4.905, 9.77], [-4.438, 4.334, 10.192], [-0.044, 7.795, 9.719], [1.728, 6.611, 12.293], [3.35, 2.097, 12.099], [-1.219, 7.895, 12.254], [0.386, 10.912, 12.166], [0.062, 3.632, 12.178], [4.549, 5.071, 12.3], [5.805, 8.055, 12.17], [-0.48, 5.786, 13.767], [2.356, 4.35, 13.709], [0.956, 8.716, 13.758], [-1.884, 10.166, 13.665], [3.855, 7.263, 13.761], [-3.378, 7.249, 13.764], [1.018, 1.541, 13.701], [-1.918, 2.921, 13.771], [-4.812, 4.36, 13.697], [-2.646, 5.066, 14.508], [3.131, 9.437, 14.506], [4.555, 5.096, 14.604], [1.658, 6.522, 14.587], [-1.186, 7.986, 14.605], [0.251, 10.847, 14.624], [0.236, 3.636, 14.648], [3.102, 2.232, 14.604], [6.036, 8.003, 14.588], [0.959, 5.086, 15.534], [3.82, 3.662, 15.533], [-0.48, 9.416, 15.531], [-1.916, 6.524, 15.523], [5.298, 6.532, 15.51], [2.393, 7.985, 15.518], [-3.366, 3.648, 15.525], [2.411, 0.784, 15.52], [-0.473, 2.214, 15.54], [3.118, 5.819, 16.278], [-2.642, 8.698, 16.279], [0.24, 7.25, 16.297], [-1.206, 4.369, 16.298], [-4.082, 5.813, 16.266], [1.682, 2.928, 16.31], [1.686, 10.13, 16.302], [4.569, 8.693, 16.263], [-1.199, 11.573, 16.288], [0.958, 5.094, 18.124], [3.839, 3.657, 18.112], [-1.922, 6.539, 18.111], [-0.478, 2.214, 18.114], [2.399, 0.776, 18.113], [-3.365, 3.65, 18.111], [2.399, 7.971, 18.11], [5.28, 6.538, 18.106], [-0.48, 9.414, 18.123], [3.12, 5.814, 18.837], [-2.64, 8.697, 18.837], [0.24, 7.254, 18.842], [1.68, 2.935, 18.847], [-4.082, 5.811, 18.842], [-1.204, 4.373, 18.844], [4.562, 8.697, 18.84], [-1.201, 11.574, 18.842], [1.682, 10.133, 18.842], [2.401, 4.377, 19.808], [-3.363, 7.252, 19.807], [-0.483, 5.814, 19.807], [0.958, 1.492, 19.811], [-4.8, 4.375, 19.809], [-1.922, 2.935, 19.807], [3.84, 7.254, 19.806], [-1.925, 10.131, 19.806], [0.962, 8.694, 19.808], [3.12, 2.212, 20.705], [-2.642, 5.094, 20.705], [0.234, 3.654, 20.711], [5.996, 7.973, 20.708], [0.241, 10.853, 20.708], [3.119, 9.412, 20.709], [4.557, 5.095, 20.709], [-1.202, 7.972, 20.707], [1.678, 6.534, 20.709], [2.4, 4.378, 21.602], [-3.359, 7.252, 21.604], [-0.484, 5.81, 21.603], [0.954, 1.492, 21.608], [-4.795, 4.376, 21.608], [-1.92, 2.933, 21.605], [3.835, 7.257, 21.604], [-1.925, 10.132, 21.604], [0.962, 8.695, 21.606], [1.676, 2.933, 22.572], [-4.08, 5.811, 22.577], [-1.204, 4.376, 22.577], [4.556, 8.694, 22.576], [-1.202, 11.572, 22.572], [1.681, 10.132, 22.578], [3.118, 5.814, 22.575], [-2.643, 8.696, 22.574], [0.238, 7.252, 22.571], [3.837, 3.653, 23.3], [-1.92, 6.534, 23.298], [0.957, 5.092, 23.29], [2.399, 0.775, 23.292], [-3.36, 3.65, 23.307], [-0.482, 2.214, 23.305], [5.275, 6.535, 23.302], [-0.479, 9.414, 23.29], [2.396, 7.971, 23.306]]}}], "notes_on_the_results": {"notes": ["in cells 1 and 2 the two interfaces together are rich in the semiconductor's anions, as the search could choose among a face's endings and add atoms; a real contact with fewer to draw on could have another barrier", "at electron barriers under 0.11 eV the Fermi level is inside r²SCAN's own conduction band, whose electrons may hold the barrier up", "the search could add or remove atoms at the chemical potentials given, as if from a reservoir, and the interface energy includes what that gained; had the two crystals been their only source, with pure elements left over, the same cells would give 2.69 J/m², or less if those elements reacted in turn"]}, "run_times": ["structure search with the learned potential PET-MAD, 3 runs (213 to 270 atoms): 811 to 1,550 s each on 16 vCPUs (AMD EPYC, Intel Xeon).", "r²SCAN relaxation in our DFT code (248 atoms): 294 s on 60 vCPUs (Intel Xeon).", "r²SCAN single point in our DFT code (248 atoms): 347 s on 60 vCPUs (AMD EPYC).", "r²SCAN relaxation in our DFT code (213 atoms): 354 s on 16 vCPUs (AMD EPYC).", "r²SCAN single point in our DFT code (213 atoms): 657 s on 60 vCPUs (Intel Xeon)."]}